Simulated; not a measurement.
{"formula": "Ba2HfSe2S2", "space_group": "I4/mmm", "property": "lattice thermal conductivity", "of": {"temperature_K": 600}, "method": {"name": "the phonons' Boltzmann equation with three-phonon, four-phonon and isotope scattering, and wave-like tunnelling between branches, on forces from r²SCAN+rVV10", "program": "The DFT code, phono3py 4.13 and FourPhonon 1.3, with our own scripts for the force constants", "known_error": "In our tests near 300 K, some in PBEsol, crystals that were too anharmonic for this method or had imaginary modes came out at 0.3 to 4 times the measured value."}, "notes": ["The crystal is taken as perfectly ordered, and any mixing of its elements on one kind of site, as in a solid solution, would usually lower the conductivity, and greatly if their masses differ widely.", "Wavevectors q are in the reciprocal axes of the conventional cell.", "The values leave out spin–orbit coupling.", "The remaining notes are on the crystal's structure and ground state.", "With spin–orbit coupling a gap in r²SCAN+rVV10 is usually too narrow, so it needn't be nearer the real one than the gap without."], "caution": "Some of these results are doubtful; see the notes after them.", "structure": {"cell": {"a": 4.939, "c": 16.352}, "sites": [["Ba", "4e", 0, 0, 0.3611], ["Hf", "2a", 0, 0, 0], ["Se", "4e", 0, 0, 0.1644], ["S", "4c", 0, 0.5, 0]], "relaxed_in": "r²SCAN+rVV10", "starting_structure": "a calculated one from the Alexandria database"}, "values": {"conductivity_W_per_m_K": null}, "ground_state": {"method": "r²SCAN+rVV10", "program": "dft", "energy_above_hull_meV_per_atom": 0, "magnetic_order": "none"}, "notes_on_the_results": {"notes": ["The conductivity isn't settled, since at 600 K the calculated widths of its phonons are on average 8.2% of their frequencies, and we trust this perturbation theory only up to 8%. Without four-phonon scattering, whose calculated rates are unsure once they are so high, the mean width would be 5.1%. The fitted force constants give no imaginary phonon.", "The solution itself came to 1.15 W/(m K), as a mean over directions. That and the figures below may be far off, and count as no values. In our tests, crystals that were too anharmonic mostly came out at 0.4 to 0.9 times their measured conductivities, but CuI at 4 times. The force constants were fitted to the forces in 98 randomly displaced supercells, with Born charges found by perturbation theory with r²SCAN.", "By direction, the solution came to 1.34 W/(m K) in the plane of a and b, and 0.76 along c.", "The heat capacity is 1.43 MJ/(m³ K). In displacements as large as classical thermal motion's, the cubic forces are 24% of the harmonic ones. The strongest bonds set that figure, which says little of a loosely held atom. Over all the modes, most of which carry little heat, the phonons' widths are on average 8.2% of their frequencies, and would be 5.1% without four-phonon scattering. Four-phonon collisions make 22% of the scattering of those that carry the heat.", "Half of the heat is carried by phonons below 48 cm⁻¹, and nine tenths below 153, in a spectrum that reaches 458 and whose widest gap runs from 226 to 349. Half is carried by free paths of over 5.7 nm, in modes that hold 2.1% of the heat capacity. Half is carried by phonons that are faster than 2.3 km/s, and half by those that live longer than 3.2 ps. These medians follow whichever modes still carry the heat, so more scattering can raise them.", "By frequency, in steps of 20 cm⁻¹ from zero, the shares of the heat are 13, 29, 17, 6, 5, 6, 10, 6, 3 and 1%, with 4% above 200. By branch, counted from the lowest at each wavevector, the first 6 carry 20, 21, 19, 1, 2 and 1%, and the other 15 together 36%.", "These are the 8 modes with the largest shares of the heat on this mesh of 1,690 wavevectors, each with its number of equivalent wavevectors, its frequency, speed and lifetime, and their joint share: branch 3 at q = (1/13, 0, 1/5), ×8, 27 cm⁻¹, 4.0 km/s, 12 ps, 3.2%; branch 1 at q = (1/13, 0, 0), ×4, 10 cm⁻¹, 1.9 km/s, 76 ps, 3.1%; branch 3 at q = (1/13, 0, 0), ×4, 24 cm⁻¹, 4.3 km/s, 13 ps, 2.5%; branch 2 at q = (0, 0, 1/5), ×2, 8 cm⁻¹, 1.9 km/s, 160 ps, 2.2%; branch 1 at q = (0, 0, 1/5), ×2, 8 cm⁻¹, 1.9 km/s, 160 ps, 2.2%; branch 3 at q = (1/13, 0, 2/5), ×8, 38 cm⁻¹, 3.5 km/s, 10 ps, 1.6%; branch 3 at q = (1/13, 1/13, 1/5), ×8, 34 cm⁻¹, 3.7 km/s, 7.1 ps, 1.5%; branch 2 at q = (1/13, 1/13, 1/5), ×8, 22 cm⁻¹, 2.5 km/s, 13 ps, 1.3%. The modes nearest Γ also stand for the longer waves that the mesh misses, so their shares, and those of the lowest frequencies, depend on the mesh. The four-phonon rates are sampled at random, so the lifetime and share of a mode that is scattered mostly that way can be far off.", "It would be 32% higher without four-phonon scattering, the same with one isotope of each element, and 1% lower by relaxation times, which treat every collision as resisting the flow. Tunnelling between modes gives 19% of it, or 0.22 W/(m K), which is left out of the shares of the heat above. Our own correction for the longest sound waves, which phono3py's mesh samples poorly, gives 7% of the conductivity. In grains of 100 nm, whose walls scatter every phonon, it is 1.00 W/(m K), or 87% as much. That includes 0.22 W/(m K) of tunnelling, which was calculated again with the walls' scattering added to the modes' widths. Of the heat in those grains, tunnelling aside, half is carried below 55 cm⁻¹ and nine tenths below 162, and the lowest three branches carry 53%. With tunnelling, the conductivity within such a grain is 1.20 W/(m K) along a, 1.20 along b and 0.59 along c. Tunnelling isn't calculated again for the mean values without four-phonon scattering and with one isotope of each element, but is held at 0.22 W/(m K).", "By the fitted force constants, the lowest optical mode at Γ is 62 cm⁻¹, moving the atoms mostly perpendicular to c, with 92% of its kinetic energy on Ba; and the lowest mode of the waves that double the cell, at the zone-boundary point q = (0, 0, 1), is 27 cm⁻¹, moving the atoms mostly perpendicular to c, with 39% of its kinetic energy on Ba, 33% on Hf, 17% on Se and 12% on S. Under 40 cm⁻¹ the fit can be off by tens of cm⁻¹, and can hide a weak instability. A mode can be low because its atoms are heavy, so these shares needn't show which atom is held most loosely.", "At 600 K its phonons are strongly damped. Heat then also shifts their frequencies, which is left out, and can change the value by a third or more.", "A separate calculation of its harmonic spectrum, by frozen waves, found no imaginary mode at its own wavevectors.", "The remaining notes are on the crystal's structure and ground state.", "At its size, the gap in r²SCAN+rVV10 is typically 20 to 40% too narrow, by our tests, and can be under half the real one."]}, "run_times": {"this_property": ["Drawing of randomly displaced supercells: 1 s on 4 vCPUs (Intel Xeon).", "r²SCAN+rVV10 single point, 62 runs: from 7 s (35 atoms, 6 k-points) to 16 s (35 atoms, 12 k-points) on 16 vCPUs (AMD EPYC), summing to 12 min.", "r²SCAN+rVV10 single point, 40 runs: from 17 s (21 atoms, 12 k-points) to 27 s (28 atoms, 2×2×2 k-mesh) on 4 vCPUs (AMD EPYC), summing to 15 min.", "r²SCAN DFPT permittivity and Born charges with their ground state (7 atoms, 147 k-points, further k-points of its own for the field's response): 23 s on 16 vCPUs (AMD EPYC).", "phono3py and FourPhonon, phonon Boltzmann transport with three-phonon scattering and randomly sampled four-phonon processes, after a fit of force constants to given forces (7 atoms, 1,690 three-phonon q-points): 3.8 min on 16 vCPUs (AMD EPYC).", "Together these used 5.2 vCPU-hours."]}}